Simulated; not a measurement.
{"formula": "La4O4ICl3", "space_group": "P4mm", "property": "spin–orbit splittings at the band edges", "method": {"name": "r²SCAN with spin–orbit coupling", "program": "dft", "known_error": "In our tests on 11 semiconductors with no atom heavier than tellurium, r²SCAN's split-off energies were typically 5% under the measured ones (in Carrier and Wei, arXiv:cond-mat/0403409), while its gaps are usually too narrow, and its spin splittings have had only one test against measurement (Sakano et al., arXiv:1205.3005)."}, "notes": ["The bands, and so the gap, were made self-consistent with spin–orbit coupling, with no atom moved.", "The remaining notes are on the crystal's structure and ground state.", "The gap in r²SCAN+rVV10 is typically 20 to 30% too narrow, by our tests.", "With spin–orbit coupling a gap in r²SCAN+rVV10 is usually too narrow, so it needn't be nearer the real one than the gap without."], "caution": "The crystal's structure or ground state is in some doubt; see the notes after the results.", "structure": {"cell": {"a": 4.109, "c": 14.913}, "sites": [["La", "1a", 0, 0, 0], ["La", "1a", 0, 0, 0.4616], ["La", "1b", 0.5, 0.5, 0.162], ["La", "1b", 0.5, 0.5, 0.6236], ["O", "2c", 0.5, 0, 0.0826], ["O", "2c", 0.5, 0, 0.5443], ["I", "1a", 0, 0, 0.7499], ["Cl", "1a", 0, 0, 0.2542], ["Cl", "1b", 0.5, 0.5, 0.3753], ["Cl", "1b", 0.5, 0.5, 0.9127]], "relaxed_in": "r²SCAN+rVV10", "starting_structure": "a calculated one, made by putting other elements into a structure from the Materials Project or the Crystallography Open Database and relaxing it with the learned potential PET-OMat"}, "values": {"r²SCAN_gap_without_the_coupling_eV": 3.92, "r²SCAN_gap_with_the_coupling_eV": 3.63, "valence_top_at": "Γ", "conduction_bottom_at": "Γ", "valence_spin_splitting_meV": 0, "valence_spin_splitting_coefficient_α_eV_Å": "under 0.05", "conduction_spin_splitting_meV": 0, "conduction_spin_splitting_coefficient_α_eV_Å": "under 0.05"}, "ground_state": {"method": "r²SCAN+rVV10", "program": "dft", "energy_above_hull_meV_per_atom": 12, "magnetic_order": "none"}, "notes_on_the_results": {"notes": ["Without the coupling, neither edge is a threefold level that lies clear of the other bands, so no split-off energy is given.", "Spins at the valence edge: the band's two branches lie within 1 meV of each other. Near Γ they have no splitting that is linear in k, or one with a coefficient under 0.05 eV Å.", "Spins at the conduction edge: the band's two branches lie within 1 meV of each other. Near Γ they have no splitting that is linear in k, or one with a coefficient under 0.05 eV Å.", "The remaining notes are on the crystal's structure and ground state.", "The crystal's strongest bonds, judged by their lengths, formed layers before its relaxation, and now form a three-dimensional network."]}, "run_times": {"this_property": ["r²SCAN single point, 2 runs (12 atoms): 10 s (32 k-points) and 23 s (243 k-points) on 4 vCPUs (Intel Xeon).", "r²SCAN single point with band energies, 2 runs (12 atoms, 32 k-points): 15 s (bands at 3 k-points) and 23 s (bands at 42 k-points) on 4 vCPUs (Intel Xeon).", "r²SCAN+SOC single point with band energies (12 atoms, 32 k-points, with a search for the band edges over many further k-points): 1.8 min on 16 vCPUs (Intel Xeon).", "Together these used 33 vCPU-minutes."]}}